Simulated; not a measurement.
{"formula": "Ag5In2Sn", "space_group": "I4/mmm", "property": "plasma frequency and Fermi velocity", "method": {"name": "r²SCAN", "program": "The DFT code and BoltzTraP2 26.3.1", "known_error": "In our tests on 28 metals, its plasma frequencies missed the measured ones by 13% in the median and were mostly too high, most of all in the magnets Fe and FeSn, at 1.7 and 2.6 times the measured."}, "notes": ["BoltzTraP2 interpolated the bands from 2176 irreducible k-points. The sums over the Fermi surface are at 300 K, without spin–orbit coupling. The plasma frequency is Drude's, unscreened. All electrons are taken to have one mean free path λ, which isn't calculated. Correlations that make electrons heavier are left out.", "The remaining notes are on the crystal's structure and ground state.", "r²SCAN puts grey tin, the reference for Sn, about 0.1 eV per atom too far below white tin, the metal (against the real difference in Mehl et al., arXiv:2010.07168). So a metal's formation energy can be about 0.1 eV too high for each Sn atom, as our fit to measured intermetallics also finds, with a wide scatter. That changes its energy above the hull only where elemental Sn is a competing phase."], "values": {"plasma_frequency_eV": 7.03, "rms_fermi_velocity_1e5_m_per_s": 11.2, "resistivity_times_mean_free_path_1e-16_ohm_m2": 11.7, "lowest_plasma_frequency_eV": 6.51, "highest_plasma_frequency_eV": 7.28, "resistivity_times_mean_free_path_along_best_axis_1e-16_ohm_m2": 11.1, "resistivity_times_mean_free_path_along_worst_axis_1e-16_ohm_m2": 13.3}, "structure": {"cell": {"a": 7.221, "c": 6.074}, "sites": [["Ag", "2a", 0, 0, 0], ["Ag", "8f", 0.25, 0.25, 0.25], ["In", "4c", 0, 0.5, 0], ["Sn", "2b", 0, 0, 0.5]], "relaxed_in": "r²SCAN", "starting_structure": "a calculated one from the Alexandria database"}, "ground_state": {"method": "r²SCAN", "program": "dft", "energy_above_hull_meV_per_atom": 96, "magnetic_order": "none"}, "notes_on_the_results": {"notes": ["The plasma frequency is 7.28 eV in the ab plane and 6.51 along c, with a root mean square of 7.03. On their own k-mesh, these sums have 0.30 states per eV and atom at the Fermi level.", "The resistivity times λ is 11.1 × 10⁻¹⁶ Ω m² in the ab plane and 13.3 along c, with a harmonic mean of 11.7."]}, "run_times": {"this_property": ["r²SCAN single point with band energies, 2 runs (8 atoms, 7×7×7 k-mesh): 14 s (bands at 59 k-points) and 18 s (bands at 126 k-points) on 4 vCPUs (AMD EPYC).", "r²SCAN single point with band energies, 8 runs (8 atoms, 7×7×7 k-mesh): from 9 s (bands at 320 k-points) to 27 s (bands at 1,088 k-points) on 16 vCPUs (AMD EPYC), summing to 2.0 min.", "BoltzTraP2, band interpolation and Boltzmann transport, 5 runs (8 atoms, 6 bands): from 13 s (59 irreducible k-points) to 57 s (2,176 irreducible k-points) on 4 vCPUs (AMD EPYC), summing to 1.9 min.", "Together these used 43 vCPU-minutes."]}}